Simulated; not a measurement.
{"formula": "V3Ge0.75Al0.25", "space_group": "Pm-3n", "property": "random alloy", "of": {"alloy": "V3Ge1-xAlx", "x": 0.25}, "method": {"name": "r²SCAN on a special quasirandom cell of 64 atoms, at 0 K and without the entropy of mixing", "program": "The DFT code, and icet 4.0 for the arrangement", "known_error": "We have no test on such alloys, and in our tests on eight alloys of two metals, the mixing energy missed the measured or fitted one by 17 meV per atom on average, and by 48 in Cu–Au."}, "notes": ["In our tests on metals, r²SCAN made strong magnets' moments 14% too large on average, and gave moments to many that have no magnetic order, which can also shift a mixing energy.", "The cell holds only 4 Al atoms, so it is a rough stand-in for a random alloy.", "The distances are means over each shared site's 12 nearest atoms."], "caution": "Some of these results are doubtful; see the notes after them.", "structure": {"cell": {"a": 4.766}, "sites": [["V", "6c", 0.25, 0, 0.5], [{"Ge": 0.75, "Al": 0.25}, "2a", 0, 0, 0]], "relaxed_in": "r²SCAN", "starting_structure": "one between the relaxed V3Ge and V3Al, both begun in the structure of V3Ge, which is a measured one from the Crystallography Open Database"}, "values": {"mixing_energy_meV_per_atom": 1.6, "interaction_parameter_eV_per_shared_site": 0.035, "formation_energy_eV_per_atom": -0.332, "net_spin_moment_μB_per_atom": 0.0, "mean_sizes_of_spin_moments_in_atomic_spheres_μB": {"V": 0.66}, "density_g_per_cm3": 6.57, "volume_Å3_per_atom": 13.53, "volume_above_vegards_law_percent": 0.2, "mean_nearest_neighbour_distances_Å": {"V–Ge": 2.66, "V–Al": 2.68}}, "ground_state": {"method": "r²SCAN", "program": "dft", "energy_above_hull_meV_per_atom": 26}, "notes_on_the_results": {"notes": ["Those differ slightly, which adds to the error of any difference between the runs, and can by itself fail a check.", "By a learned potential, V3Al would distort in this structure and gain 4 meV per atom. Its energy and volume leave that out, while the alloy's cell was free to distort, so the mixing energy may be too low, and the departure from Vegard's law may be the distortion's.", "Among measured and predicted phases the hull is of V3Ge (Pm-3n) and V3Al (Fm-3m), and lies 24 meV per atom below the end members in this structure, from which the mixing energy is taken.", "The mixing energy takes the end members on the cell's own k-points, and would be 1.6 meV per atom with them on their usual meshes. In our tests on small cells of metals, the k-points left errors of up to 4 meV per atom in the mixing energy.", "The cell's spins were started in the ferromagnetic order that was found for V3Ge. Another cell, which was started in V3Al's order, gave a mixing energy of 1.6 meV per atom, at x = 0.25. No other start was tried, so a lower state may exist, and a real alloy's spins may be disordered. The mixing energy is taken from each end member's own lowest state, which for V3Al is antiferromagnetic.", "V3Ge has no spin on some or all of the sites of V, whose spins were started in both directions, which needn't be their own order.", "Of its spins, 24 of the 48 on V ended against the net moment, and 24 of the 48 on V had turned over.", "The structure is the supercell's average, in V3Ge's symmetry, and the atoms lie up to 0.04 Å from its sites. A learned potential took the relaxation's first steps, and DFT finished it.", "The formation energy is relative to bcc V, diamond Ge and fcc Al.", "Another structure of this formula, one from the Materials Project in space group Pmmm, lies 2 meV per atom above the crystal, which counts as a tie, and has nearly the same volume."]}, "run_times": {"this_property": ["r²SCAN single point, 11 runs (8 atoms): from 6 s (500 k-points, light settings) to 53 s (500 k-points, spin-polarised, light settings) on 4 vCPUs, summing to 3.7 min.", "r²SCAN single point, 3 runs (16 atoms, spin-polarised, light settings): from 5 s to 16 s (both of those: 250 k-points) on 16 vCPUs, summing to 28 s.", "r²SCAN relaxation (8 atoms, 500 k-points, spin-polarised, 4 steps): 4 s on 16 vCPUs (AMD EPYC).", "r²SCAN single point (16 atoms, 432 k-points, spin-polarised): 31 s on 16 vCPUs (AMD EPYC).", "r²SCAN single point (8 atoms, 500 k-points, spin-polarised, light settings): 86 s on 4 vCPUs (AMD EPYC).", "r²SCAN single point with band energies, 2 runs (8 atoms, 864 k-points, bands at 85 k-points, spin-polarised): 9 to 10 s each on 16 vCPUs (AMD EPYC).", "The learned potential PET-OMat, first guess at the structure, which DFT may not use (8 atoms): 9 s on 4 vCPUs (AMD EPYC).", "r²SCAN single point, 13 runs (8 atoms): from 4 s (5×5×5 k-mesh, spin-polarised) to 51 s (1,200 k-points, spin-polarised) on 4 vCPUs (AMD EPYC), summing to 2.8 min.", "r²SCAN single point, 11 runs (spin-polarised): from 8 s (16 atoms, 6×6×6 k-mesh, light settings) to 17 min (64 atoms, 150 k-points) on 16 vCPUs, summing to 31 min.", "r²SCAN relaxation, 9 runs (spin-polarised): from 5 s (8 atoms, 500 k-points, 4 steps) to 22 min (64 atoms, 4×4×4 k-mesh, 5 steps) on 16 vCPUs, summing to 82 min.", "r²SCAN single point with band energies (8 atoms, 864 k-points, bands at 213 k-points, spin-polarised): 23 s on 16 vCPUs (AMD EPYC).", "The learned potential PET-OMat, relaxations of the shaken end members, with the choice of their supercell, 2 runs (64 atoms): 57 to 61 s each on 4 vCPUs (AMD EPYC).", "icet and the learned potential PET-OMat, search for a special quasirandom structure, and its relaxation to start DFT from, 2 runs (64 atoms): 19 to 25 s each on 4 vCPUs (Intel Xeon).", "Together these used 31 vCPU-hours.", "Its runs, timed or not, include those on its pure end members."]}}